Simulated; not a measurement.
{"formula": "K2Os(OH)6", "space_group": "P-1", "property": "magnetic ground state among collinear orders", "method": {"name": "r²SCAN", "program": "dft", "known_error": "On insulators without a U in our tests, it told rightly whether a magnet has a net moment or is an antiferromagnet in 124 of 135, missed measured ordered moments by 0.4 μB on average, and gave an order to 9 of 22 that really have none. Its competing phases and elements may have used any of our builds. Put on one zero, their energies agreed within 0.13 meV per atom in nine of ten, but about one magnetic run in fifty ended in another state."}, "notes": ["The moments are spins alone, and a site's is that within a sphere whose radius is about 0.4 of its atom's shortest bond. That holds only a third to three quarters of a 4d or 5d ion's spin.", "The values with spin–orbit coupling rest on a further run, with no atom moved and the spins started along c. All the others leave it out.", "The magnetic orders were compared without spin–orbit coupling, which is strong on Os, and can change which is lowest."], "caution": "Some of these results are doubtful; see the notes after them.", "values": {"magnetic_order": "antiferromagnetic", "kind_of_order_is_decided_in_this_method": true, "net_moment_μB_per_formula_unit": 0.0, "site_moments_μB": {"Os": [1.03, -1.03]}, "with_spin_orbit": {"sizes_of_spin_moments_μB": {"Os": 0.99}}, "without_it_on_the_same_k_points": {"sizes_of_spin_moments_μB": {"Os": 1.03}}, "list_of_orders": [{"order": "the ground state's order (spins opposed in all of the Os–Os pairs at 5.23 Å, all at 5.60 Å and none at 5.65 Å)", "energy_meV_per_magnetic_atom": -5.2}, {"order": "spins opposed in none of the Os–Os pairs at 5.23 Å, all at 5.60 Å and none at 5.65 Å", "energy_meV_per_magnetic_atom": -4.5}, {"order": "spins opposed in all of the Os–Os pairs at 5.23 Å, all at 5.60 Å and all at 5.65 Å", "energy_meV_per_magnetic_atom": -4.2}, {"order": "spins opposed in none of the Os–Os pairs at 5.23 Å, all at 5.60 Å and all at 5.65 Å", "energy_meV_per_magnetic_atom": -3.4}, {"order": "parallel spins", "energy_meV_per_magnetic_atom": 0}]}, "structure": {"cell": {"a": 5.23, "b": 5.605, "c": 5.649, "alpha": 68.47, "beta": 77.14, "gamma": 83.74}, "sites": [["K", "2i", 0.2583, 0.3538, 0.3101], ["Os", "1a", 0, 0, 0], ["O", "2i", 0.1952, 0.8706, 0.2995], ["O", "2i", 0.2101, 0.7584, 0.8308], ["O", "2i", 0.2685, 0.2689, 0.8049], ["H", "2i", 0.207, 0.8249, 0.6452], ["H", "2i", 0.2238, 0.4302, 0.8363], ["H", "2i", 0.3809, 0.8378, 0.237]], "relaxed_in": "r²SCAN", "starting_structure": "a calculated one from the Open Quantum Materials Database"}, "ground_state": {"method": "r²SCAN", "program": "dft", "energy_above_hull_meV_per_atom": 30}, "notes_on_the_results": {"notes": ["By their coarse meshes of k-points, the list's energies can be several meV off.", "The crystal's relaxation began in space group R-3 with 15 atoms in the primitive cell, and didn't keep that symmetry.", "Spins are opposed in all of the Os–Os pairs at 5.23 Å and in all at 5.60 Å. The spins form alternating (110) layers, 3.7 Å apart.", "This is the lowest state found from 18 collinear starts. The list's distances and energies, per Os, are from rougher runs with fewer k-points, on one structure close to the final one. With the two compared states relaxed and with the full k-points, this state lies 5.0 meV per Os below parallel spins. The list leaves out further states.", "Parallel spins gain 198 meV per Os on leaving the crystal's symmetry, under which the electrons share a degenerate level's orbitals equally. That comes from filling some of those orbitals rather than others, together with the distortion, and mostly from the filling if the atoms hardly move. The comparison of the orders allows for it.", "Without a U, the gap in r²SCAN of a compound with moments on an open d shell can be several times too narrow.", "By the formula's charges, its Os has four 5d electrons, and in an octahedron spin–orbit coupling usually leaves such an ion with no moment (J = 0). So the real crystal may well have no moments on Os, and no order of them. In our tests K₂OsBr₆ and Ba₂YIrO₆ kept their moments even with the coupling, though both are really non-magnetic (Warzanowski et al., doi:10.1103/PhysRevB.108.125120, 2023; and Hammerath et al., arXiv:1707.06027, 2017)."]}}